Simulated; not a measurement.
{"series": "IrCl* → Ir* + Cl* on IrAl(110)", "what_changes": "the layer that covers the face", "about": "These values are gathered from the members' own records, and the series may have further members that aren't given here. A pair of members is compared in the methods that have both. The methods disagree on it if two put it in opposite orders, each by more than any stated margin, and it's otherwise too close to tell if one is within that margin. Signs are counted likewise. A percentage is null where the mean size is within the margin. Agreement between methods doesn't show that they're right.", "quantities": [{"quantity": "the top above the reactants, in eV", "methods_and_checks": ["Plane-wave PAW DFT. rev-vdW-DF2 made the structures and vibrations, from starts that learned potentials proposed, and r²SCAN+rVV10, optB88-vdW and RPBE are single points on those structures. optB88-vdW is close kin to rev-vdW-DF2, so their agreement shows little. RPBE has no dispersion, so it binds large fragments too weakly, to the slab and to each other. A star marks what is adsorbed. Energies are electronic, with no zero-point energy unless they say so. PET-MAD ran with D3 dispersion. A covered cell keeps its whole layer, and no barrier to getting through that is counted. Against 15 barriers of small molecules on Ru, Rh, Ir and NiAl, derived from measurements (three are those of functionals that match molecular beams, one of them RPBE), the mean absolute error was 0.41 eV (46% of the mean size) in rev-vdW-DF2, 0.50 (55%) in r²SCAN+rVV10, 0.35 (39%) in optB88-vdW and 0.16 (18%) in RPBE. On average rev-vdW-DF2 put the 7 from the gas 0.56 eV (77%) too low, the 5 splittings on the surface 0.29 eV (31%) too low and the 3 recombinations 0.28 eV (22%) too high. In rev-vdW-DF2, 29 differences between them of over 0.2 eV (0.87 on average) were 58% off, and 86% had the right sign. So rev-vdW-DF2 missed our pass mark (0.2 eV and 25%, with differences under 50% off and 85% right in sign). RPBE met it. Trends between faces are barely tested. No measured case had a halogen, a precursor or a large ligand, or was on Mo or a silicide. That check is of clean faces. Among spectators only two values were checked, water's binding among O on Ru and CO's barrier to burning among O on Rh (with 0.44 of a layer, against the measured 0.5), and the mean absolute error was 0.18 eV (20% of the mean size) in rev-vdW-DF2, 0.33 (37%) in r²SCAN+rVV10, 0.18 (21%) in optB88-vdW and 0.27 (30%) in RPBE. These are too few for a pass."], "members": [{"member": "none", "rev-vdW-DF2": 0.64, "r²SCAN+rVV10": 0.66, "optB88-vdW": 0.64, "RPBE": 0.83}, {"member": "I*, 4 in the cell, or 3.9 a nm²", "rev-vdW-DF2": 0.53, "r²SCAN+rVV10": 0.63, "optB88-vdW": 0.51, "RPBE": 0.55}, {"member": "Al(CH3)*, 7 in the cell, or 6.8 a nm²", "note": "On the lowest proposed path DFT couldn't converge this step's saddle, so the barrier is only an estimate, which may be too high or too low. Its own record lists doubts.", "rev-vdW-DF2": 1.98, "r²SCAN+rVV10": 2.24, "optB88-vdW": 1.91, "RPBE": 1.72}], "agreement": {"margin": 0.05, "all methods but RPBE": {"on_each_member's_sign": {"agree": 3, "disagree": 0}, "on_each_pair's_order": {"agree": 2, "disagree": 0, "too_close_to_tell": 1}}, "all methods": {"on_each_member's_sign": {"agree": 3, "disagree": 0}, "on_each_pair's_order": {"agree": 2, "disagree": 0, "too_close_to_tell": 1}}, "r²SCAN+rVV10 against rev-vdW-DF2": {"on_each_member's_sign": {"agree": 3, "disagree": 0}, "on_each_pair's_order": {"agree": 2, "disagree": 0, "too_close_to_tell": 1}, "mean_difference": 0.127, "mean_absolute_difference_as_percent_of_the_mean_size": 12.1, "mean_absolute_difference_in_changes_between_members_as_percent_of_their_mean_size": 16.6}, "optB88-vdW against rev-vdW-DF2": {"on_each_member's_sign": {"agree": 3, "disagree": 0}, "on_each_pair's_order": {"agree": 3, "disagree": 0}, "mean_difference": -0.03, "mean_absolute_difference_as_percent_of_the_mean_size": 2.9, "mean_absolute_difference_in_changes_between_members_as_percent_of_their_mean_size": 4.8}, "RPBE against rev-vdW-DF2": {"on_each_member's_sign": {"agree": 3, "disagree": 0}, "on_each_pair's_order": {"agree": 3, "disagree": 0}, "mean_difference": -0.0167, "mean_absolute_difference_as_percent_of_the_mean_size": 14.9, "mean_absolute_difference_in_changes_between_members_as_percent_of_their_mean_size": 31.0}}}]}